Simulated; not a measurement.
{"formula": "BaYCuFeO5", "space_group": "P4mm", "property": "lattice thermal conductivity", "of": {"temperature_K": 300}, "method": {"name": "the phonons' Boltzmann equation with three-phonon, four-phonon and isotope scattering but none by spins, and wave-like tunnelling between branches, on forces from r²SCAN+U", "program": "The DFT code, phono3py 4.13 and FourPhonon 1.3, with our own scripts for the force constants", "known_error": "In our test of r²SCAN near 300 K on 44 crystals that are bonded in three dimensions, it lay typically 13% above single crystals' measured values and 50% above polycrystals', and one in ten was off by a factor of 2. None of those was a metal or a magnet, or held hydrogen."}, "notes": ["The crystal is taken as perfectly ordered, and any mixing of its elements on one kind of site, as in a solid solution, would usually lower the conductivity, and greatly if their masses differ widely.", "The conductivity is a mean over directions, for the perfect lattice as it is at 0 K, whether or not that survives to this temperature.", "The force constants were fitted to the forces in 66 randomly displaced supercells, with Born charges found by perturbation theory with PBEsol+U, on the crystal as relaxed in that, with a U of 7 eV on Cu and 3.5 eV on Fe.", "The forces are those of the antiferromagnetic state that was calculated, at 0 K. Heat that the spins carry is left out, and so is their scattering of phonons. That scattering would lower the lattice's part, above all where the spins are disordered. In our test at 300 K, MnF₂, MnO and MnTe, and NiO and Fe₂O₃ with a U, came out at 0.7 to 1.4 times their measured conductivities, but Cr₂O₃ at 3.4 times.", "The strongest bonds set the cubic forces' share, which says little of a loosely held atom.", "The carriers' medians are weighted by the heat that each mode carries, and that of the free path needn't be the product of the other two. These medians follow whichever modes still carry the heat, so more scattering can raise them.", "The carriers' speed along a direction is only its part that way, and the figures that name no direction are of the mean.", "Branches are counted from the lowest at each wavevector.", "The phonons' mesh has 1,183 wavevectors, and a listed mode's share of the heat is that of all its equivalent wavevectors together. The modes nearest Γ also stand for the longer waves that the mesh misses, so their shares, and those of the lowest frequencies, depend on the mesh.", "Tunnelling between branches is in the conductivity, and is left out of the shares of the heat and of the medians.", "The grains' walls are taken to scatter every phonon. The values by axis within one grain have the bulk crystal's tunnelling.", "The heat capacity and the diffusivity too are the vibrations' alone.", "Wavevectors q are in the reciprocal axes of the conventional cell.", "The remaining notes are on the crystal's structure and ground state.", "r²SCAN+U can choose the wrong magnetic order, or give one to a crystal that really has none."], "caution": "The crystal's structure or ground state is in some doubt; see the notes after the results.", "values": {"conductivity_W_per_m_K": 4.9, "conductivity_by_axis_W_per_m_K": {"a": 6.1, "b": 6.1, "c": 2.5}, "isotopically_pure_conductivity_W_per_m_K": 4.9, "conductivity_in_100_nm_grains_W_per_m_K": 3.6, "conductivity_by_axis_within_one_100_nm_grain_W_per_m_K": {"a": 4.6, "b": 4.6, "c": 1.5}, "frequency_below_which_heat_is_carried_in_100_nm_grains_cm-1": {"50%": 103, "90%": 358}, "percent_of_heat_by_the_lowest_three_branches_in_100_nm_grains": 47, "lattice_thermal_diffusivity_mm2_per_s": 1.8, "isochoric_heat_capacity_MJ_per_m3_K": 2.66, "heat_carriers": {"median_free_path_nm": 17, "median_speed_km_per_s": 2.9, "median_lifetime_ps": 7.1, "percent_of_heat_capacity_that_carries_half_the_heat": 1.1}, "heat_carriers_along_the_best_direction": {"median_speed_km_per_s": 2.4, "median_lifetime_ps": 4.9, "percent_of_heat_capacity_that_carries_half_the_heat": 0.97}, "heat_carriers_along_the_worst_direction": {"median_speed_km_per_s": 2.1, "median_lifetime_ps": 16, "percent_of_heat_capacity_that_carries_half_the_heat": 0.14}, "frequency_below_which_heat_is_carried_cm-1": {"50%": 69, "90%": 284}, "percent_of_heat_by_frequency_cm-1": {"0 to 50": 34, "50 to 100": 29, "100 to 150": 12, "150 to 200": 7, "200 to 250": 6, "250 to 300": 3, "300 to 350": 2, "350 to 400": 2, "400 to 450": 1, "over 450": 5}, "percent_of_heat_by_branch": {"1": 16, "2": 24, "3": 21, "4": 6, "5": 5, "6": 4, "7 to 27": 25}, "modes_that_carry_the_most_heat": [{"branch": 2, "at": "q = (1/13, 0, 0)", "equivalent_wavevectors": 4, "frequency_cm-1": 30, "speed_km_per_s": 4.3, "lifetime_ps": 70, "percent_of_heat": 6.4}, {"branch": 3, "at": "q = (1/13, 0, 0)", "equivalent_wavevectors": 4, "frequency_cm-1": 44, "speed_km_per_s": 6.3, "lifetime_ps": 24, "percent_of_heat": 5.0}, {"branch": 3, "at": "q = (1/13, 0, 1/7)", "equivalent_wavevectors": 8, "frequency_cm-1": 52, "speed_km_per_s": 5.7, "lifetime_ps": 16, "percent_of_heat": 4.3}, {"branch": 3, "at": "q = (0, 0, 1/7)", "equivalent_wavevectors": 2, "frequency_cm-1": 30, "speed_km_per_s": 4.8, "lifetime_ps": 70, "percent_of_heat": 3.6}, {"branch": 2, "at": "q = (1/13, 0, 1/7)", "equivalent_wavevectors": 8, "frequency_cm-1": 34, "speed_km_per_s": 3.8, "lifetime_ps": 27, "percent_of_heat": 3.3}, {"branch": 1, "at": "q = (1/13, 0, 1/7)", "equivalent_wavevectors": 8, "frequency_cm-1": 26, "speed_km_per_s": 2.7, "lifetime_ps": 40, "percent_of_heat": 2.4}, {"branch": 1, "at": "q = (1/13, 0, 0)", "equivalent_wavevectors": 4, "frequency_cm-1": 20, "speed_km_per_s": 3.0, "lifetime_ps": 40, "percent_of_heat": 1.8}, {"branch": 3, "at": "q = (1/13, 1/13, 0)", "equivalent_wavevectors": 4, "frequency_cm-1": 66, "speed_km_per_s": 5.8, "lifetime_ps": 13, "percent_of_heat": 1.8}], "heat_capacity_weighted_anharmonic_linewidth_percent_of_frequency": 3.0, "cubic_forces_at_classical_thermal_displacements_percent_of_harmonic": 18, "four_phonon_percent_of_heat_carrying_phonons_scattering": 6, "tunnelling_percent_of_conductivity": 7}, "structure": {"cell": {"a": 3.859, "c": 7.779}, "sites": [["Ba", "1a", 0, 0, 0], ["Y", "1a", 0, 0, 0.4674], ["Cu", "1b", 0.5, 0.5, 0.2576], ["Fe", "1b", 0.5, 0.5, 0.7111], ["O", "1b", 0.5, 0.5, 0.949], ["O", "2c", 0.5, 0, 0.2803], ["O", "2c", 0.5, 0, 0.644]], "relaxed_in": "r²SCAN+U (U = 2.5 eV on Fe)", "starting_structure": "a calculated one from the Materials Project"}, "ground_state": {"method": "r²SCAN+U", "program": "dft", "energy_above_hull_meV_per_atom": 0, "magnetic_order": "antiferromagnetic"}, "notes_on_the_results": {"notes": ["The conductivity would be 6% higher without four-phonon scattering, and unchanged in the relaxation-time approximation.", "Our own correction for the longest sound waves, which phono3py's mesh samples poorly, gives 13% of the conductivity.", "Tunnelling isn't calculated again for the mean values without four-phonon scattering, with one isotope of each element and in grains, but is held at 0.36 W/(m K).", "By the fitted force constants, the lowest optical mode at Γ is 93 cm⁻¹, moving the atoms mostly perpendicular to c, with 62% of its kinetic energy on Ba and 24% on Y; and the lowest mode of the waves that double the cell, at Z, is 56 cm⁻¹, moving the atoms mostly perpendicular to c, with 79% of its kinetic energy on Ba.", "A separate calculation of its harmonic spectrum, by frozen waves, found no imaginary mode at its own wavevectors.", "The remaining notes are on the crystal's structure and ground state.", "The crystal has moments on Cu, which has no U, and in our tests on such compounds the gap in r²SCAN+U was typically a third of HSE06's."]}, "run_times": {"this_property": ["Drawing of randomly displaced supercells: 1 s on 4 vCPUs (AMD EPYC).", "r²SCAN+U single point, 70 runs (spin-polarised): from 19 s (54 atoms, 6 k-points) to 1.8 min (90 atoms, 2×2×2 k-mesh) on 16 vCPUs (AMD EPYC), summing to 58 min.", "PBEsol+U single point, 6 runs (18 atoms, spin-polarised): from 14 s (32 k-points, light settings) to 57 s (256 k-points) on 4 vCPUs (AMD EPYC), summing to 2.9 min.", "PBEsol+U search for the lowest filling of the orbitals, 2 runs (18 atoms, 16 k-points, spin-polarised, light settings): 7 to 19 s each on 4 vCPUs (AMD EPYC).", "PBEsol+U relaxation (18 atoms, 100 k-points, spin-polarised, 7 steps): 27 s on 16 vCPUs (AMD EPYC).", "PBEsol+U single point with band energies (18 atoms, 200 k-points, bands at 62 k-points, spin-polarised): 24 s on 16 vCPUs (AMD EPYC).", "PBEsol+U single point with band energies (18 atoms, 200 k-points, bands at 17 k-points, spin-polarised): 51 s on 4 vCPUs (AMD EPYC).", "PBEsol+U DFPT permittivity and Born charges with their ground state (18 atoms, 100 k-points, 240-point k-mesh for the field's response in a reduced basis, spin-polarised): 6.9 min on 16 vCPUs (AMD EPYC).", "phono3py and FourPhonon, phonon Boltzmann transport with three-phonon scattering and randomly sampled four-phonon processes, after a fit of force constants to given forces (9 atoms, 1,183 three-phonon q-points): 3.6 min on 16 vCPUs (AMD EPYC).", "Together these used 19 vCPU-hours."]}}